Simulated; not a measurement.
{"formula": "NbCr", "space_group": "Pm-3m", "property": "optical response and colour of a metal", "method": {"name": "r²SCAN", "program": "dft", "known_error": "In our tests on 21 metals, its reflectance near 633 nm missed the measured one by 4 percentage points in the median, but by 19 to 28 in copper, TiN and AuAl₂, and in an earlier test by 38 in VN."}, "notes": ["The spectrum is that of independent particles, without local fields or spin–orbit coupling. The free electrons' damping isn't calculated, but taken as 0.1 eV. The transitions between bands are smeared by 0.1 eV, and their lifetimes, which would smooth peaks and dips, are left out.", "A reflectance is a flat surface's at normal incidence, and the colour is that of its mirror reflection in daylight. They and ε are means over polarisations. The film is free-standing and has that mean ε, and the sunlight is AM1.5G. The sphere is far smaller than the wavelength, and a value for a range is a mean over photon energy.", "These are the figures of the magnetic order that is given, and can change much with that order. The plasma energy and colour can be far off if the moments are false.", "The lowest plasmon is taken as the first energy at which ε₁ rises through zero with an ε₂ under 2, or under 5 if that zero is sharp. The strongest peak of energy loss can lie far higher. Over 8 eV ε₁ often grazes zero, so the plasmon can be many eV wide, and another zero could have counted. Its energy hasn't been tested against measurement.", "The remaining notes are on the crystal's structure and ground state.", "r²SCAN puts the magnetic metals Cr, Fe and Co too low in energy beside many of their compounds, so one that has been made can seem unstable, most of all where that element is among its competing phases.", "r²SCAN can give a metal moments that are too large, or that the real one lacks, and can choose the wrong order."], "values": {"unscreened_plasma_energy_of_free_electrons_eV": 6.99, "lowest_plasmon_eV": 11.13, "interband_onset_eV": null, "reflectance_percent": {"450 nm": 59, "550 nm": 58, "633 nm": 56, "650 nm": 56}, "permittivity_at_633_nm": {"ε1": 14, "ε2": 31}, "interband_ε2": {"0.5 eV": 12, "0.75 eV": 5.0, "1 eV": 8.0, "1.25 eV": 13, "1.5 eV": 18, "2 eV": 31, "3 eV": 29, "5 eV": 18}, "colour_CIELAB": {"L*": 81, "a*": -1, "b*": -1, "C*": 2}, "sunlight_absorbed_by_an_opaque_piece_percent": 40, "daylight_through_a_10_nm_film_percent": 13, "absorption_of_a_small_sphere_in_water_um2_per_um3": {"400 to 700 nm": 7.7, "700 to 1350 nm": 5.7}, "mean_interband_ε2_from_800_to_2500_nm": 10}, "structure": {"cell": {"a": 3.106}, "sites": [["Nb", "1a", 0, 0, 0], ["Cr", "1b", 0.5, 0.5, 0.5]], "relaxed_in": "r²SCAN", "starting_structure": "a calculated one from the Alexandria database"}, "ground_state": {"method": "r²SCAN", "program": "dft", "energy_above_hull_meV_per_atom": 169, "magnetic_order": "ferromagnetic"}, "notes_on_the_results": {"notes": ["The mean ε₁ first rises through zero at 1.19 eV, but with an ε₂ of 14 that is too damped to count as a plasmon. The lowest zero that is sharp, or has little loss, is the plasmon at 11.13 eV.", "Up to 8 eV, the mean ε₂ of the transitions between bands has local peaks of 33 at 2.4 eV and 22 at 4.5 eV. It is already over 1 at 0.3 eV, the lowest energy that is looked at, so no onset is given. A clear window, in which it stays under 1 just above the plasmon, is looked for only where the plasmon lies under 5 eV.", "Between 0.5 and 5 eV, a small sphere of it in water absorbs with its most prominent peak at 4.16 eV, where its cross-section for each volume is 27 μm² per μm³ and ε is −2.6 + 16i. The sphere's plasmon needs ε₁ near −3.5 and a small ε₂."]}, "run_times": {"this_property": ["r²SCAN single point with independent-particle optics (2 atoms, 8,192 k-points, 35 bands, k·p interpolation between the k-points, spin-polarised): 34 s on 4 vCPUs (AMD EPYC)."]}}